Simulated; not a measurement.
{"formula": "Ta3BC2", "space_group": "I4/mmm", "property": "relaxed structure and formation energy", "method": {"name": "r²SCAN", "program": "dft", "known_error": "On alloys and other crystals with few anions or none in our tests, it missed measured formation enthalpies by 0.05 eV per atom and volumes by 1.5% on average. Its competing phases and elements may have used any of our builds. Put on one zero, their energies agreed within 0.13 meV per atom in nine of ten, but about one magnetic run in fifty ended in another state."}, "notes": ["A learned potential took the relaxation's first steps, and DFT finished it. No distortion of lower symmetry was looked for, except any that an order of spins or orbitals brings, so the crystal may be unstable against one.", "The values with spin–orbit coupling rest on a further run, with no atom moved. All the others leave it out.", "The hull is built from a list of measured and predicted phases of these elements, in the same method. Most of those were relaxed by a learned potential and then loosely by DFT, which in a few left the potential's cell as it was.", "In our tests the cohesive energies of 22 transition metals missed by 0.4 eV per atom on average, and a compound carries its elements' errors in proportion.", "The states at the Fermi level are averaged over about 0.1 eV.", "A label such as Ta1 counts that element's sites, in the structure's order.", "The formation energy is relative to bcc Ta, α-rhombohedral B and graphite.", "Our list of phases has no other structure of this formula, so none was compared."], "values": {"formation_energy_eV_per_atom": -0.7, "energy_above_hull_meV_per_atom": 54, "cohesive_energy_eV_per_atom": 8.25, "band_gap_eV": 0.0, "states_at_fermi_level_per_eV_per_atom": 0.3, "unenhanced_sommerfeld_coefficient_mJ_per_K2_per_mol_of_atoms": 0.71, "density_g_per_cm3": 14.02, "volume_Å3_per_atom": 11.4, "magnetic_order": "none", "formation_energy_with_spin_orbit_eV_per_atom": -0.694, "band_gap_with_spin_orbit_eV": 0.0, "states_at_fermi_level_with_spin_orbit_per_eV_per_atom": 0.3, "dimensions_of_bonding": 3, "is_polar": false, "nearest_neighbours_Å": {"Ta–C": 2.23, "Ta–B": 2.25}, "neighbours": {"Ta1": "4 B at 2.25 Å, 2 C at 2.27 Å and 12 Ta (4 at 3.18 and 8 at 3.19 Å) [TaB₄C₂ octahedron]", "Ta2": "5 C (1 at 2.23 and 4 at 2.25 Å), 1 B at 2.27 Å and 12 Ta (4 at 3.17, 4 at 3.18 and 4 at 3.19 Å) [TaC₅B octahedron]", "B": "6 Ta (4 at 2.25 and 2 at 2.27 Å)", "C": "6 Ta (1 at 2.23, 4 at 2.25 and 1 at 2.27 Å)"}, "lowest_mixture_of_other_formulas": [{"formula": "TaC", "space_group": "Fm-3m", "share_of_atoms": 0.667, "formation_energy_eV_per_atom": -0.688, "structure_is_from": "the Materials Project"}, {"formula": "TaB", "space_group": "Cmcm", "share_of_atoms": 0.333, "formation_energy_eV_per_atom": -0.884, "structure_is_from": "the Materials Project"}], "energy_above_that_mixture_meV_per_atom": 54}, "structure": {"cell": {"a": 3.18, "c": 13.533}, "sites": [["Ta", "2a", 0, 0, 0], ["Ta", "4e", 0, 0, 0.3324], ["B", "2b", 0, 0, 0.5], ["C", "4e", 0, 0, 0.1677]], "relaxed_in": "r²SCAN", "before_relaxation": {"source": "a calculated one from the Alexandria database", "space_group": "I4/mmm", "cell": {"a": 3.191, "c": 13.607}, "sites": [["Ta", "2a", 0, 0, 0], ["Ta", "4e", 0, 0, 0.3326], ["B", "2b", 0, 0, 0.5], ["C", "4e", 0, 0, 0.1679]]}}, "notes_on_the_results": {"notes": ["Through its 2 C, Ta1 shares corners with 10 Ta (Ta–C–Ta 90 to 180°). Through its 5 C, Ta2 shares edges with 8 Ta, and corners with 9 Ta (Ta–C–Ta 90 to 180°). That count leaves out B.", "No lower state came from starting with parallel spins."]}, "run_times": {"relaxation_and_ground_state": ["The learned potential PET-MAD, first guess at the structure, which DFT may not use (6 atoms): 9 s on 4 vCPUs (Intel Xeon).", "r²SCAN single point, 5 runs (6 atoms): from 5 s (147 k-points, spin-polarised) to 6 s (1,600 k-points) on 4 vCPUs (AMD EPYC), summing to 27 s.", "r²SCAN relaxation (6 atoms, 576 k-points, 6 steps): 9 s on 4 vCPUs (AMD EPYC).", "r²SCAN relaxation (6 atoms, 1,600 k-points, 4 steps): 8 s on 16 vCPUs (AMD EPYC).", "r²SCAN single point with band energies (6 atoms, 576 k-points, bands at 283 k-points): 6 s on 4 vCPUs (AMD EPYC).", "r²SCAN single point with density of states (6 atoms, 243 k-points, 1,944-point k-mesh for the density of states): 6 s on 4 vCPUs (AMD EPYC).", "r²SCAN+SOC single point with density of states (6 atoms, 243 k-points, 1,944-point k-mesh for the density of states): 9 s on 16 vCPUs (AMD EPYC).", "Together these used 8.3 vCPU-minutes."]}}